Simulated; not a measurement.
{"formula": "RbCaVS4", "space_group": "P2_1/m", "property": "band gap", "method": {"name": "HSE06, without phonons or spin–orbit coupling, but for the values that name the coupling", "program": "dft", "known_error": "We have no test on such crystals, and in our tests on other compounds of early transition metals HSE06 was usually wider than the measured gap, mostly an edge of absorption, by 0.4 to 1.0 eV."}, "notes": ["HSE06's band edges were sought on its k-mesh, at points where the ground state's bands lie at or near their edges, and where its own levels pointed to a narrower gap. So a place that symmetry doesn't fix is usually taken from those bands, and is only rough.", "Coordinates of k are in the reciprocal axes of the conventional cell."], "structure": {"cell": {"a": 6.468, "b": 6.655, "c": 8.918, "beta": 108.51}, "sites": [["Rb", "2e", 0.2257, 0.25, 0.4334], ["Ca", "2e", 0.2713, 0.25, 0.9542], ["V", "2e", 0.7077, 0.25, 0.8223], ["S", "2e", 0.9035, 0.25, 0.0637], ["S", "2e", 0.9054, 0.25, 0.67], ["S", "4f", 0.5086, 0.0036, 0.2196]], "relaxed_in": "r²SCAN+rVV10", "starting_structure": "a calculated one from the Alexandria database"}, "values": {"band_gap_eV": 2.33, "gap_type": "indirect", "valence_top_at": "near k = (0.36, 0, −0.63)", "conduction_bottom_at": "Γ", "least_direct_gap_eV": 2.39, "least_direct_gap_at": "Γ", "band_gap_with_spin_orbit_eV": 2.33}, "ground_state": {"method": "r²SCAN+rVV10", "program": "dft", "energy_above_hull_meV_per_atom": 4, "band_gap_eV": 1.6, "magnetic_order": "none"}, "notes_on_the_results": {"notes": ["Spin–orbit coupling doesn't change the gap in r²SCAN on this structure, and so is taken not to change HSE06's."]}, "run_times": {"this_property": ["HSE06 single point with band energies (14 atoms, 24 k-points, bands at 6 k-points): 15 s on 16 vCPUs (AMD EPYC).", "r²SCAN single point (14 atoms, 24 k-points): 13 s on 4 vCPUs (Intel Xeon).", "r²SCAN single point (14 atoms, 120 k-points): 8 s on 16 vCPUs (AMD EPYC).", "r²SCAN single point with band energies (14 atoms, 24 k-points, bands at 76 k-points): 8 s on 16 vCPUs (AMD EPYC).", "r²SCAN single point with band energies, 2 runs (14 atoms, 24 k-points): 21 s (bands at 10 k-points) and 23 s (bands at 25 k-points) on 4 vCPUs (Intel Xeon).", "r²SCAN+SOC single point with band energies (14 atoms, 24 k-points, with a search for the band edges over many further k-points): 12 s on 16 vCPUs (AMD EPYC).", "Together these used 15 vCPU-minutes.", "Of these, the runs added for a study of the band edges with spin–orbit coupling (methods run: r²SCAN, r²SCAN+SOC) used 11 vCPU-minutes.", "A calculation may also rest on runs that weren't added for it."]}}